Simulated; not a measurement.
{"material": "Si₀.₉₃₇₅Ge₀.₀₆₂₅/Si₀.₆₈₇₅Ge₀.₃₁₂₅ on Si₀.₆₈₇₅Ge₀.₃₁₂₅(001)", "family": "junctions of silicon, germanium and tin", "design": {"substrate": "Si0.6875Ge0.3125", "face": "001", "first": "Si0.9375Ge0.0625", "second": "Si0.6875Ge0.3125"}, "junction": "Si₀.₉₃₇₅Ge₀.₀₆₂₅/Si₀.₆₈₇₅Ge₀.₃₁₂₅ on Si₀.₆₈₇₅Ge₀.₃₁₂₅(001)", "substrate": "Si0.6875Ge0.3125", "face": "001", "method": "VASP. Each layer is strained to the substrate's lattice and relaxed in r²SCAN+rVV10. Its band edges are HSE06's, plus the shift that spin–orbit coupling gives the valence edge in r²SCAN. A superlattice of the two, relaxed in r²SCAN, lines them up. An alloy's conduction edge is the centre of its lowest unfolded valley. Its valence edge comes from the centre of its cell's three top levels, split again by the standard three-band formula, with its parents' calculated splitting under this strain and the cell's own strength of spin–orbit coupling.", "check_against_measurements": {"summary": "Against 19 measured junctions on (001), the barrier for holes missed by 0.10 eV on average, which passed narrowly. Most were measured by only one laboratory each, 17 have pure silicon as one side, and only three differ in tin, by up to 10%. The four barriers for electrons all join silicon to alloys with at most 35% germanium, so those in germanium-rich or tin alloys are unchecked, as are junctions of germanium with its tin alloys, the (110) face and the gaps.", "properties": {"barrier for holes": {"bar": "met", "least_change_taken_as_resolved": "0.2 eV"}, "barrier for electrons": {"bar": "missed, with only four measured junctions against the six needed, though those were 0.05 eV off on average", "least_change_taken_as_resolved": "0.2 eV"}}}, "limits": "The atoms are at rest and the interfaces abrupt. Each layer is taken as coherent and uniform, whether or not it could be grown so. This method's gaps are mostly too small, by up to about 0.3 eV in cubic III–V compounds, 0.5 in cubic II–VI ones and 0.9 in ZnO, so it can close a narrow gap that is really open. Against the centre of the top levels in cells of 256 atoms, in r²SCAN without spin–orbit coupling, an alloy's valence edge was mostly within 0.04 eV, but up to 0.12 too low in alloys of very unlike anions, whose highest, partly localised level lay up to 0.18 above it. The small cell also mixes the valleys, so the conduction edge can lie 0.3 eV above the cell's lowest level, and is then uncertain by about 0.1.", "definition": "A barrier is the step in energy that a carrier meets in passing from the first layer into the second, as the mean of the superlattice's two interfaces. For electrons it is the second layer's conduction edge less the first's, and for holes the first layer's valence edge less the second's.", "barriers_eV": {"HSE06": {"electrons": 0.206, "holes": -0.104}, "HSE06 with spin–orbit coupling": {"electrons": 0.206, "holes": -0.142}}, "alignment_as_calculated": "of type II, with electrons in the first layer and holes in the second, whose edges lie 0.79 eV apart, though its smaller barrier is near enough to zero for the method's error to change the type", "first_layer": {"material": "Si0.9375Ge0.0625", "cell": "one special quasirandom structure of 32 atoms", "unstrained_a_by_Vegards_law_A": 5.445, "mean_strain_in_plane_percent": 1.01, "strain_along_growth_axis_percent": -0.83, "mean_tensile_stress_in_plane_GPa": 1.8, "mean_bond_lengths_A": {"Si–Ge": 2.396, "Si–Si": 2.363}, "band_gap_eV": {"HSE06": 0.941, "HSE06 with spin–orbit coupling": 0.935}, "HSE06_valleys_above_conduction_edge_eV": {"Δ": [0.18, 0.17, 0.0], "X": [0.3, 0.3, 0.13], "L": [1.05, 1.05, 1.05, 1.05], "Γ": [2.21]}, "splitting_of_top_two_valence_bands_from_its_parents_under_this_strain_eV": 0.112, "small_cells_own_highest_level_above_the_valence_edge_eV": 0.003, "structure_before_relaxing": {"cell_A": [[7.778, 0.0, 0.0], [0.0, 7.778, 0.0], [0.0, 0.0, 10.788]], "symbols": ["Si", "Si", "Si", "Si", "Si", "Si", "Si", "Si", "Si", "Si", "Si", "Si", "Si", "Si", "Si", "Si", "Si", "Si", "Si", "Si", "Si", "Ge", "Si", "Si", "Si", "Si", "Si", "Si", "Si", "Si", "Si", "Ge"], "positions_A": [[0.0, 0.0, 0.674], [1.945, 0.0, 2.023], [1.945, 1.945, 3.371], [0.0, 1.945, 4.72], [0.0, 0.0, 6.068], [1.945, 0.0, 7.416], [1.945, 1.945, 8.765], [0.0, 1.945, 10.113], [0.0, 3.889, 0.674], [1.945, 3.889, 2.023], [1.945, 5.834, 3.371], [0.0, 5.834, 4.72], [0.0, 3.889, 6.068], [1.945, 3.889, 7.416], [1.945, 5.834, 8.765], [0.0, 5.834, 10.113], [3.889, 0.0, 0.674], [5.834, 0.0, 2.023], [5.834, 1.945, 3.371], [3.889, 1.945, 4.72], [3.889, 0.0, 6.068], [5.834, 0.0, 7.416], [5.834, 1.945, 8.765], [3.889, 1.945, 10.113], [3.889, 3.889, 0.674], [5.834, 3.889, 2.023], [5.834, 5.834, 3.371], [3.889, 5.834, 4.72], [3.889, 3.889, 6.068], [5.834, 3.889, 7.416], [5.834, 5.834, 8.765], [3.889, 5.834, 10.113]]}, "structure_after_relaxing": {"cell_A": [[7.778, 0.0, 0.0], [0.0, 7.778, 0.0], [0.0, 0.0, 10.8]], "symbols": ["Si", "Si", "Si", "Si", "Si", "Si", "Si", "Si", "Si", "Si", "Si", "Si", "Si", "Si", "Si", "Si", "Si", "Si", "Si", "Si", "Si", "Ge", "Si", "Si", "Si", "Si", "Si", "Si", "Si", "Si", "Si", "Ge"], "positions_A": [[-0.0, 0.001, 0.674], [1.941, 0.004, 2.029], [1.941, 1.948, 3.375], [0.004, 1.948, 4.72], [0.024, 0.003, 6.05], [1.941, 0.003, 7.419], [1.944, 1.945, 8.775], [0.003, 1.948, 10.129], [0.003, 3.888, 0.679], [1.941, 3.885, 2.03], [1.945, 5.83, 3.369], [0.004, 5.83, 4.719], [0.001, 3.886, 6.07], [1.941, 3.886, 7.42], [1.92, 5.833, 8.754], [0.004, 5.83, 10.129], [3.889, 0.024, 0.694], [5.837, 0.004, 2.03], [5.837, 1.944, 3.381], [3.885, 1.948, 4.721], [3.865, -0.0, 6.056], [5.837, 0.003, 7.42], [5.834, 1.969, 8.795], [3.886, 1.948, 10.13], [3.886, 3.865, 0.7], [5.837, 3.885, 2.031], [5.833, 5.834, 3.375], [3.885, 5.83, 4.72], [3.888, 3.889, 6.076], [5.838, 3.886, 7.421], [5.858, 5.81, 8.775], [3.886, 5.83, 10.13]]}}, "second_layer": {"material": "Si0.6875Ge0.3125", "cell": "one special quasirandom structure of 32 atoms", "unstrained_a_by_Vegards_law_A": 5.5, "mean_strain_in_plane_percent": 0.0, "strain_along_growth_axis_percent": -0.24, "mean_tensile_stress_in_plane_GPa": 0.2, "mean_bond_lengths_A": {"Ge–Ge": 2.43, "Si–Ge": 2.393, "Si–Si": 2.357}, "band_gap_eV": {"HSE06": 1.043, "HSE06 with spin–orbit coupling": 1.0}, "HSE06_valleys_above_conduction_edge_eV": {"Δ": [0.05, 0.05, 0.0], "X": [0.14, 0.14, 0.11], "L": [0.7, 0.72, 0.72, 0.71], "Γ": [2.06]}, "splitting_of_top_two_valence_bands_from_its_parents_under_this_strain_eV": 0.0, "small_cells_own_highest_level_above_the_valence_edge_eV": 0.002, "structure_before_relaxing": {"cell_A": [[7.778, 0.0, 0.0], [0.0, 7.778, 0.0], [0.0, 0.0, 11.0]], "symbols": ["Si", "Si", "Ge", "Si", "Ge", "Si", "Si", "Si", "Si", "Si", "Si", "Si", "Si", "Ge", "Si", "Si", "Ge", "Si", "Ge", "Si", "Si", "Si", "Si", "Si", "Si", "Ge", "Ge", "Ge", "Ge", "Ge", "Si", "Si"], "positions_A": [[0.0, 0.0, 0.688], [1.945, 0.0, 2.062], [1.945, 1.945, 3.438], [0.0, 1.945, 4.812], [0.0, 0.0, 6.188], [1.945, 0.0, 7.562], [1.945, 1.945, 8.938], [0.0, 1.945, 10.312], [0.0, 3.889, 0.688], [1.945, 3.889, 2.062], [1.945, 5.834, 3.438], [0.0, 5.834, 4.812], [0.0, 3.889, 6.188], [1.945, 3.889, 7.562], [1.945, 5.834, 8.938], [0.0, 5.834, 10.312], [3.889, 0.0, 0.688], [5.834, 0.0, 2.062], [5.834, 1.945, 3.438], [3.889, 1.945, 4.812], [3.889, 0.0, 6.188], [5.834, 0.0, 7.562], [5.834, 1.945, 8.938], [3.889, 1.945, 10.312], [3.889, 3.889, 0.688], [5.834, 3.889, 2.062], [5.834, 5.834, 3.438], [3.889, 5.834, 4.812], [3.889, 3.889, 6.188], [5.834, 3.889, 7.562], [5.834, 5.834, 8.938], [3.889, 5.834, 10.312]]}, "structure_after_relaxing": {"cell_A": [[7.778, 0.0, 0.0], [0.0, 7.778, 0.0], [0.0, 0.0, 10.974]], "symbols": ["Si", "Si", "Ge", "Si", "Ge", "Si", "Si", "Si", "Si", "Si", "Si", "Si", "Si", "Ge", "Si", "Si", "Ge", "Si", "Ge", "Si", "Si", "Si", "Si", "Si", "Si", "Ge", "Ge", "Ge", "Ge", "Ge", "Si", "Si"], "positions_A": [[0.004, 0.0, 0.676], [1.912, -0.02, 2.048], [1.94, 1.944, 3.418], [0.005, 1.961, 4.821], [0.007, -0.003, 6.196], [1.965, 0.004, 7.581], [1.938, 1.92, 8.942], [0.007, 1.931, 10.293], [0.027, 3.889, 0.644], [1.943, 3.909, 2.026], [1.916, 5.834, 3.397], [0.029, 5.817, 4.801], [0.005, 3.892, 6.148], [1.912, 3.886, 7.576], [1.942, 5.859, 8.936], [0.003, 5.848, 10.288], [3.885, -0.004, 0.682], [5.865, 0.003, 2.028], [5.838, 1.918, 3.442], [3.884, 1.909, 4.816], [3.882, 0.021, 6.216], [5.814, 0.001, 7.577], [5.84, 1.925, 8.947], [3.881, 1.961, 10.274], [3.86, 3.893, 0.649], [5.833, 3.884, 2.004], [5.864, 5.858, 3.418], [3.86, 5.871, 4.794], [3.886, 3.868, 6.166], [5.867, 3.89, 7.57], [5.836, 5.855, 8.941], [3.886, 5.817, 10.268]]}}, "superlattice_before_relaxing": {"cell_A": [[7.778, 0.0, 0.0], [0.0, 7.778, 0.0], [0.0, 0.0, 32.66]], "symbols": ["Si", "Si", "Si", "Si", "Si", "Si", "Si", "Si", "Si", "Si", "Si", "Si", "Si", "Si", "Si", "Si", "Si", "Si", "Si", "Si", "Si", "Ge", "Si", "Si", "Si", "Si", "Si", "Si", "Si", "Si", "Si", "Ge", "Si", "Si", "Si", "Si", "Si", "Si", "Si", "Si", "Si", "Si", "Si", "Si", "Si", "Si", "Si", "Si", "Si", "Si", "Ge", "Si", "Ge", "Si", "Si", "Si", "Si", "Si", "Si", "Si", "Si", "Ge", "Si", "Si", "Ge", "Si", "Ge", "Si", "Si", "Si", "Si", "Si", "Si", "Ge", "Ge", "Ge", "Ge", "Ge", "Si", "Si", "Si", "Si", "Ge", "Si", "Si", "Si", "Si", "Si", "Ge", "Si", "Ge", "Si", "Si", "Ge", "Ge", "Ge"], "positions_A": [[7.778, 0.001, 0.674], [1.941, 0.004, 2.029], [1.941, 1.948, 3.375], [0.004, 1.948, 4.72], [0.024, 0.003, 6.05], [1.941, 0.003, 7.419], [1.944, 1.945, 8.775], [0.003, 1.948, 10.129], [0.003, 3.888, 0.679], [1.941, 3.885, 2.03], [1.945, 5.83, 3.369], [0.004, 5.83, 4.719], [0.001, 3.886, 6.07], [1.941, 3.886, 7.42], [1.92, 5.833, 8.754], [0.004, 5.83, 10.129], [3.889, 0.024, 0.694], [5.837, 0.004, 2.03], [5.837, 1.944, 3.381], [3.885, 1.948, 4.721], [3.865, 7.778, 6.056], [5.837, 0.003, 7.42], [5.834, 1.969, 8.795], [3.886, 1.948, 10.13], [3.886, 3.865, 0.7], [5.837, 3.885, 2.031], [5.833, 5.834, 3.375], [3.885, 5.83, 4.72], [3.888, 3.889, 6.076], [5.838, 3.886, 7.421], [5.858, 5.81, 8.775], [3.886, 5.83, 10.13], [7.778, 0.001, 11.473], [1.941, 0.004, 12.829], [1.941, 1.948, 14.175], [0.004, 1.948, 15.52], [0.003, 3.888, 11.479], [1.941, 3.885, 12.829], [1.945, 5.83, 14.169], [0.004, 5.83, 15.519], [3.889, 0.024, 11.494], [5.837, 0.004, 12.829], [5.837, 1.944, 14.18], [3.885, 1.948, 15.521], [3.886, 3.865, 11.5], [5.837, 3.885, 12.83], [5.833, 5.834, 14.175], [3.885, 5.83, 15.52], [0.004, 0.0, 16.876], [1.912, 7.758, 18.248], [1.94, 1.944, 19.618], [0.005, 1.961, 21.021], [0.007, 7.775, 22.396], [1.965, 0.004, 23.781], [1.938, 1.92, 25.141], [0.007, 1.931, 26.493], [0.027, 3.889, 16.844], [1.943, 3.909, 18.225], [1.916, 5.834, 19.596], [0.029, 5.817, 21.0], [0.005, 3.892, 22.348], [1.912, 3.886, 23.775], [1.942, 5.859, 25.136], [0.003, 5.848, 26.487], [3.885, 7.774, 16.882], [5.865, 0.003, 18.228], [5.838, 1.918, 19.642], [3.884, 1.909, 21.016], [3.882, 0.021, 22.416], [5.814, 0.001, 23.776], [5.84, 1.925, 25.146], [3.881, 1.961, 26.474], [3.86, 3.893, 16.849], [5.833, 3.884, 18.204], [5.864, 5.858, 19.617], [3.86, 5.871, 20.993], [3.886, 3.868, 22.366], [5.867, 3.89, 23.769], [5.836, 5.855, 25.14], [3.886, 5.817, 26.468], [0.004, 0.0, 27.85], [1.912, 7.758, 29.221], [1.94, 1.944, 30.592], [0.005, 1.961, 31.995], [0.027, 3.889, 27.818], [1.943, 3.909, 29.199], [1.916, 5.834, 30.57], [0.029, 5.817, 31.974], [3.885, 7.774, 27.856], [5.865, 0.003, 29.202], [5.838, 1.918, 30.616], [3.884, 1.909, 31.989], [3.86, 3.893, 27.822], [5.833, 3.884, 29.178], [5.864, 5.858, 30.591], [3.86, 5.871, 31.967]]}, "superlattice_after_relaxing": {"cell_A": [[7.778, 0.0, 0.0], [0.0, 7.778, 0.0], [0.0, 0.0, 32.66]], "symbols": ["Si", "Si", "Si", "Si", "Si", "Si", "Si", "Si", "Si", "Si", "Si", "Si", "Si", "Si", "Si", "Si", "Si", "Si", "Si", "Si", "Si", "Ge", "Si", "Si", "Si", "Si", "Si", "Si", "Si", "Si", "Si", "Ge", "Si", "Si", "Si", "Si", "Si", "Si", "Si", "Si", "Si", "Si", "Si", "Si", "Si", "Si", "Si", "Si", "Si", "Si", "Ge", "Si", "Ge", "Si", "Si", "Si", "Si", "Si", "Si", "Si", "Si", "Ge", "Si", "Si", "Ge", "Si", "Ge", "Si", "Si", "Si", "Si", "Si", "Si", "Ge", "Ge", "Ge", "Ge", "Ge", "Si", "Si", "Si", "Si", "Ge", "Si", "Si", "Si", "Si", "Si", "Ge", "Si", "Ge", "Si", "Si", "Ge", "Ge", "Ge"], "positions_A": [[7.789, -0.003, 0.676], [1.941, 0.004, 2.039], [1.942, 1.952, 3.374], [0.002, 1.948, 4.713], [0.024, 0.004, 6.044], [1.941, 0.004, 7.413], [1.944, 1.945, 8.77], [0.003, 1.947, 10.123], [0.004, 3.892, 0.677], [1.945, 3.886, 2.023], [1.946, 5.827, 3.369], [0.004, 5.83, 4.715], [-0.0, 3.885, 6.066], [1.941, 3.885, 7.415], [1.921, 5.833, 8.749], [0.003, 5.83, 10.123], [3.88, 0.021, 0.696], [5.839, -0.001, 2.021], [5.836, 1.945, 3.369], [3.888, 1.949, 4.716], [3.865, 7.778, 6.05], [5.837, 0.003, 7.415], [5.834, 1.969, 8.79], [3.886, 1.948, 10.126], [3.887, 3.87, 0.686], [5.834, 3.891, 2.022], [5.833, 5.834, 3.372], [3.886, 5.829, 4.717], [3.89, 3.889, 6.072], [5.837, 3.885, 7.417], [5.857, 5.809, 8.77], [3.886, 5.829, 10.126], [7.775, 0.001, 11.467], [1.94, 0.004, 12.815], [1.936, 1.941, 14.164], [0.009, 1.944, 15.523], [0.004, 3.887, 11.471], [1.938, 3.885, 12.826], [1.94, 5.836, 14.157], [0.004, 5.833, 15.514], [3.891, 0.024, 11.489], [5.838, 0.005, 12.828], [5.841, 1.948, 14.18], [3.879, 1.962, 15.503], [3.884, 3.864, 11.497], [5.84, 3.883, 12.822], [5.837, 5.829, 14.164], [3.884, 5.815, 15.494], [0.005, -0.001, 16.866], [1.909, 7.757, 18.247], [1.94, 1.942, 19.623], [0.005, 1.959, 21.025], [0.008, 7.775, 22.401], [1.965, 0.004, 23.787], [1.938, 1.919, 25.147], [0.008, 1.929, 26.498], [0.028, 3.889, 16.858], [1.945, 3.909, 18.234], [1.915, 5.835, 19.6], [0.029, 5.818, 21.005], [0.005, 3.892, 22.352], [1.911, 3.886, 23.782], [1.942, 5.86, 25.142], [0.004, 5.85, 26.493], [3.884, 7.773, 16.881], [5.868, 0.003, 18.226], [5.838, 1.915, 19.645], [3.884, 1.907, 21.02], [3.882, 0.022, 22.423], [5.814, 0.001, 23.782], [5.84, 1.923, 25.152], [3.881, 1.961, 26.479], [3.858, 3.893, 16.854], [5.831, 3.884, 18.211], [5.864, 5.86, 19.621], [3.859, 5.873, 20.999], [3.886, 3.867, 22.371], [5.868, 3.89, 23.776], [5.836, 5.856, 25.146], [3.885, 5.818, 26.473], [0.004, 0.001, 27.86], [1.914, 7.758, 29.234], [1.94, 1.951, 30.6], [0.006, 1.948, 32.008], [0.028, 3.889, 27.817], [1.94, 3.909, 29.2], [1.915, 5.827, 30.577], [0.03, 5.83, 31.986], [3.885, 7.775, 27.864], [5.863, 0.004, 29.213], [5.839, 1.925, 30.623], [3.884, 1.941, 32.0], [3.859, 3.893, 27.826], [5.836, 3.885, 29.177], [5.865, 5.852, 30.598], [3.859, 5.84, 31.976]]}, "run_times": ["r²SCAN+rVV10 relaxation of a strained layer in VASP, 2 runs (32 atoms): 552 to 1,997 s each on 16 vCPUs (AMD EPYC, Intel Xeon).", "r²SCAN and HSE06 levels of a strained layer in VASP, 2 runs (32 atoms): 450 to 1,568 s each on 16 vCPUs (AMD EPYC).", "r²SCAN levels of a strained layer, without and with spin–orbit coupling, in VASP, 2 runs (32 atoms): 324 to 859 s each on 16 vCPUs (AMD EPYC, Intel Xeon).", "r²SCAN relaxation of the superlattice in VASP (96 atoms): 452 s on 60 vCPUs (AMD EPYC)."]}